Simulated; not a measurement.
{"formula": "CaMg14Ti", "space_group": "P-6m2", "property": "magnetic ground state among collinear orders", "method": {"name": "r²SCAN", "program": "dft", "known_error": "On metals with no moment on V to Ni or in an f shell in our tests, it told rightly whether a magnet has a net moment or is an antiferromagnet in 4 of 7, gave moments to 7 of 18 that have no magnetic order, and made weak magnets' moments several times too large. Its competing phases and elements may have used any of our builds. Put on one zero, their energies agreed within 0.13 meV per atom in nine of ten, but about one magnetic run in fifty ended in another state."}, "notes": ["The moments are spins alone, and a site's is that within a sphere whose radius is about 0.4 of its atom's shortest bond.", "r²SCAN can give a metal moments that are too large, or that the real one lacks, and can choose the wrong order."], "caution": "Some of these results are doubtful; see the notes after them.", "structure": {"cell": {"a": 6.481, "c": 10.258}, "sites": [["Ca", "1a", 0, 0, 0], ["Mg", "2h", "1/3", "2/3", 0.2441], ["Mg", "3j", 0.5047, 0.4953, 0], ["Mg", "3k", 0.4994, 0.5006, 0.5], ["Mg", "6n", 0.8341, 0.1659, 0.2618], ["Ti", "1b", 0, 0, 0.5]], "relaxed_in": "r²SCAN", "starting_structure": "a calculated one from the Alexandria database"}, "values": {"magnetic_order": "antiferromagnetic", "kind_of_order_is_decided_in_this_method": true, "net_moment_μB_per_formula_unit": 0.0, "site_moments_μB": {"Ti": [1.68, -1.68]}, "list_of_orders": [{"order": "the ground state's order (spins opposed in 2/3 of the Ti–Ti pairs at 6.48 Å and all at 10.26 Å)", "energy_meV_per_magnetic_atom": -61}, {"order": "spins opposed in 2/3 of the Ti–Ti pairs at 6.48 Å and none at 10.26 Å", "energy_meV_per_magnetic_atom": -52}, {"order": "spins opposed in none of the Ti–Ti pairs at 6.48 Å and all at 10.26 Å", "energy_meV_per_magnetic_atom": -1.8}, {"order": "parallel spins", "energy_meV_per_magnetic_atom": 0}]}, "ground_state": {"method": "r²SCAN", "program": "dft", "energy_above_hull_meV_per_atom": 82}, "notes_on_the_results": {"notes": ["By their coarse meshes of k-points, the list's energies can be several meV off.", "Learned potentials relaxed some other structures of this formula and put them higher, and DFT didn't calculate them, so one may still be lower.", "Spins are opposed in 2/3 of the Ti–Ti pairs at 6.48 Å. The spins form alternating (101) layers, 4.9 Å apart. With its spins parallel, the net moment is 2.14 μB per formula unit, which counts the spin outside the spheres too.", "This is the lowest state found from five collinear starts. The list's distances and energies, per Ti, are from rougher runs with fewer k-points, on the structure relaxed from parallel spins. With the two compared states relaxed and with the full k-points, this state lies 49 meV per Ti below parallel spins. The list leaves out the state without moments, which lies at +142.", "By our own fit to the orders' energies, the Ti–Ti pairs at 6.48 Å favour opposed spins, yet this order has 1/3 of them parallel. So a non-collinear order, which this search leaves out, is likely to be lower.", "In its magnetic order, a distortion strains the crystal by up to 0.6% and shifts atoms by up to 0.04 Å, which is averaged out in the structure that is given."]}}